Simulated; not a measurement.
{"formula": "PtAl2", "space_group": "Fm-3m", "property": "shifts of the vibrations at Γ with pressure", "method": {"name": "harmonic modes at Γ, from force constants by perturbation theory in r²SCAN, in cells with 2% less and more volume, with the shape and atoms relaxed", "program": "The DFT code, with our own scripts for the modes and their slopes", "known_error": "In our only test on a metal, Sb, the slope was nearly twice the measured one, while in 14 insulators without moments, half of 62 measured slopes, all under 10 cm⁻¹ per GPa, were met within 0.4."}, "notes": ["A Grüneisen parameter is −d ln ν/d ln V, and a slope is that times the frequency over the bulk modulus, both at zero pressure and 0 K.", "In our tests, two codes' Grüneisen parameters differed by up to 0.15 for lines above 170 cm⁻¹, and mostly by up to 0.4 for those from 90 to 150, and none under 90 was compared.", "The k-points can move a metal's low modes far: in our tests a denser mesh raised one by half in one metal, and made a large imaginary one real in another.", "The values leave out spin–orbit coupling."], "caution": "Some of these results are doubtful; see the notes after them.", "structure": {"cell": {"a": 5.904}, "sites": [["Pt", "4a", 0, 0, 0], ["Al", "8c", 0.25, 0.25, 0.25]], "relaxed_in": "r²SCAN", "starting_structure": "a measured one from the Crystallography Open Database"}, "values": {"highest_mode_slope_cm-1_per_GPa": 4.1, "highest_mode_gruneisen_parameter": 1.96, "least_gruneisen_parameter_of_modes_from_50_cm-1": 1.96, "modes": [{"frequency_cm-1": 238, "symmetry": "T1u", "allowed_in": "infrared", "gruneisen_parameter": 2.26, "slope_cm-1_per_GPa": 3.8, "kinetic_energy_and_motion": "Al 78%, Pt 22%"}, {"frequency_cm-1": 298, "symmetry": "T2g", "allowed_in": "Raman", "gruneisen_parameter": 1.96, "slope_cm-1_per_GPa": 4.1, "kinetic_energy_and_motion": "Al 100%"}], "bulk_modulus_GPa": 142}, "ground_state": {"method": "r²SCAN", "program": "dft", "energy_above_hull_meV_per_atom": 0, "magnetic_order": "none"}, "notes_on_the_results": {"notes": ["If it's really a metal, free electrons largely hide the infrared lines.", "A separate calculation of its harmonic spectrum, by frozen waves, found no imaginary mode at its own wavevectors."]}, "run_times": {"this_property": ["r²SCAN relaxation in a fixed cell, 3 runs (3 atoms, 16×16×16 k-mesh, 1 step): 7 to 8 s each on 4 vCPUs (Intel Xeon), summing to 22 s.", "r²SCAN DFPT Γ-point phonons with their ground state, 3 runs (3 atoms, 16×16×16 k-mesh): 19 to 22 s each on 16 vCPUs (AMD EPYC), summing to 62 s.", "Together these used 18 vCPU-minutes."]}}